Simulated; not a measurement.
{"formula": "WSi2", "space_group": "I4/mmm", "property": "phonon spectrum", "method": {"name": "harmonic phonons by finite displacements in r²SCAN", "program": "The DFT code for the forces and phonopy 4.13 for the interpolation, with our own scripts for the force constants and sums", "known_error": "In our tests on crystals that r²SCAN makes metals without moments, the entropy at 298 K was typically 2% from the measured one and at worst 13% too low (13 crystals), the highest optical frequency at Γ, without any longitudinal shift, typically 4% and at worst 14% (14), and the zone's boundary wasn't tested."}, "notes": ["The force constants are from frozen waves at 14 distinct wavevectors, on a superlattice that is at least 15 Å across.", "The electrons are smeared by 0.15 eV, which weakens any anomaly that comes from the Fermi surface.", "The sums over the modes are given whether or not the crystal survives to each temperature, and leave out anharmonicity, thermal expansion and the electrons' part.", "The k-points can move a metal's low modes far: in our tests a denser mesh raised one by half in one metal, and made a large imaginary one real in another.", "An instability that the Fermi surface causes between the calculated wavevectors could be missed, as could a weak one to a uniform strain.", "The Debye temperature is that of a Debye spectrum with the same mean frequency, and can lie far from the usual one, which rests on the sound waves.", "The dispersion's lines are in the reciprocal axes of the conventional cell, and run from Γ up to the wave that doubles the primitive cell. A point with * is interpolated, which is least sure for the lowest branches, and can make a real mode imaginary.", "Wavevectors q are in the reciprocal axes of the conventional cell.", "The values leave out spin–orbit coupling."], "caution": "The crystal's structure or ground state is in some doubt; see the notes after the results.", "structure": {"cell": {"a": 3.212, "c": 7.803}, "sites": [["W", "2a", 0, 0, 0], ["Si", "4e", 0, 0, 0.3349]], "relaxed_in": "r²SCAN", "starting_structure": "a measured one from the Crystallography Open Database"}, "values": {"has_imaginary_modes": false, "highest_frequency_cm-1": 468, "optical_frequencies_at_gamma_cm-1": [265, 265, 311, 341, 341, 457], "frequencies_at_zone_boundary_cm-1": {"q = (1/2, 0, 1/2)": [140, 158, 209, 266, 302, 306, 308, 411, 446], "q = (0, 0, 1)": [144, 144, 201, 256, 256, 319, 319, 361, 449], "q = (1/2, 1/2, 0)": [159, 168, 209, 281, 284, 324, 391, 405, 416]}, "dispersion_cm-1": {"(ζ, 0, 0)": {"ζ = 0": [0, 0, 0, 265, 265, 311, 341, 341, 457], "ζ = 1/4*": [106, 109, 144, 278, 300, 309, 347, 363, 450], "ζ = 1/2*": [140, 166, 194, 266, 282, 306, 354, 366, 468], "ζ = 3/4*": [144, 174, 188, 253, 271, 321, 330, 370, 458], "ζ = 1": [144, 144, 201, 256, 256, 319, 319, 361, 449]}, "(ζ, ζ, 0)": {"ζ = 0": [0, 0, 0, 265, 265, 311, 341, 341, 457], "ζ = 1/8*": [71, 82, 118, 267, 298, 325, 347, 350, 448], "ζ = 1/4*": [124, 136, 190, 261, 273, 324, 372, 377, 449], "ζ = 3/8*": [152, 160, 205, 262, 280, 329, 376, 395, 431], "ζ = 1/2": [159, 168, 209, 281, 284, 324, 391, 405, 416]}, "(0, 0, ζ)": {"ζ = 0": [0, 0, 0, 265, 265, 311, 341, 341, 457], "ζ = 1/4*": [52, 52, 82, 262, 262, 338, 340, 340, 451], "ζ = 1/2*": [98, 98, 146, 256, 256, 334, 334, 377, 440], "ζ = 3/4*": [132, 132, 186, 255, 255, 325, 325, 372, 446], "ζ = 1": [144, 144, 201, 256, 256, 319, 319, 361, 449]}}, "density_of_states": {"bin_width_cm-1": 25, "percent_of_modes": [0, 0, 0, 1, 2, 7, 12, 9, 2, 0, 12, 10, 10, 7, 6, 8, 5, 6, 2]}, "mean_frequency_cm-1": 281, "mean_frequency_by_element_cm-1": {"W": 172, "Si": 335}, "debye_temperature_of_the_mean_frequency_K": 539, "widest_gap_cm-1": 45, "branch_groups": [{"branches": 3, "range_cm-1": [0, 209], "kinetic_energy_percent": {"W": 94}}, {"branches": 6, "range_cm-1": [254, 468], "kinetic_energy_percent": {"Si": 97}}], "zero_point_energy_meV_per_atom": 52.2, "vibrational_free_energy_meV_per_atom": {"50 K": 52, "100 K": 51, "200 K": 42, "298 K": 24, "600 K": -70, "1000 K": -252}, "vibrational_entropy_J_per_K_mol_atoms": {"50 K": 0.7, "100 K": 4.1, "200 K": 13.4, "298 K": 21.2, "600 K": 37.2, "1000 K": 49.6}, "isochoric_heat_capacity_J_per_K_mol_atoms": {"50 K": 2.1, "100 K": 8.7, "200 K": 17.8, "298 K": 21.2, "600 K": 23.9, "1000 K": 24.6}, "isochoric_specific_heat_at_298_K_J_per_g_K": 0.265, "mean_on_site_force_constant_N_per_m": {"W": 346, "Si": 194}, "rms_displacement_along_one_axis_at_298_K_Å": {"W": 0.042, "Si": 0.058}, "rms_displacement_along_one_axis_at_0_K_Å": {"W": 0.024, "Si": 0.044}, "rms_displacement_by_axis_at_298_K_Å": {"W": {"c": 0.041, "perpendicular to c": 0.043}, "Si": {"c": 0.053, "perpendicular to c": 0.06}}}, "measured": ["Measured: Debye temperature 625 K (single crystal, from elastic constants, from pulse-echo elastic constants at room temperature).", "Measured: Debye temperature 715 K.", "Measured: heat capacity 64.27 J/(mol K) (298.15 K).", "Measured: heat capacity 15.35 cal/(mol K) (293 K).", "Measured on WSi2 (I4/mmm): highest zone-centre phonon 450 cm⁻¹ (film, Raman scattering).", "Measured: standard entropy 64 J/(mol K) (tetragonal, 298 K).", "Measured: standard entropy 15.3 cal/(mol K) (298 K).", "Measured: standard entropy 64 J/(mol K), or 21.3 J/(K·mol of atoms) (tetragonal, 298 K)."], "ground_state": {"method": "r²SCAN", "program": "dft", "energy_above_hull_meV_per_atom": 0, "magnetic_order": "none"}, "notes_on_the_results": {"notes": ["The zone's boundary is listed only where a wave doubles the cell. The softest mode there has 100% of its kinetic energy on W, and moves the atoms mostly perpendicular to c. W moves furthest.", "The remaining notes are on the crystal's structure and ground state.", "Learned potentials relaxed some other structures of this formula and put them higher, and DFT didn't calculate them, so one may still be lower."]}, "run_times": {"this_property": ["r²SCAN single point, 43 runs: from 7 s (3 atoms, 3,240 k-points) to 89 s (18 atoms, 540 k-points) on 16 vCPUs, summing to 24 min.", "phonopy, phonon spectrum and thermal properties from given force constants (3 atoms): 2 s on 4 vCPUs (Intel Xeon).", "phonopy, phonon density of states from given force constants (3 atoms): 2 s on 4 vCPUs (Intel Xeon).", "phonopy, phonon dispersion from given force constants (3 atoms): 2 s on 4 vCPUs (Intel Xeon).", "Together these used 6.5 vCPU-hours."]}}